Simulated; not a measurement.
{"formula": "YMnAl3", "space_group": "Pnma", "property": "orbital make-up of the electronic states", "method": {"name": "r²SCAN, with Löwdin's projections of the states", "program": "our DFT code", "known_error": "In our tests on 61 crystals, our DFT code and VASP agreed within 0.05 eV on a centre and 1 point on a share nine times in ten, but another choice of orbitals often changes a share by 10 to 60% of itself, and typically moves a centre by 0.1 eV, or by 0.3 for an early metal's d and 0.7 for a metal's p."}, "notes": ["Our DFT code projects the states on free atoms' orbitals, made orthogonal by Löwdin's method, and our own script averages over energy, so counts and shares are approximate.", "A shell's centre is the mean energy of the middle 80% of its filled states, over all its element's atoms, and its marks are the means around their 10% and 90% points. Its count includes its share of the bonds, so a formally empty shell has one too.", "Energies are from the Fermi level, and states are counted down to −12 eV, or −17 for Y 4d and Al 3p. A shell may have gaps between its marks, so its centre is a mean and needn't be a level. Weight in a distant band can pull a mark far out, and the centre too.", "Densities of states are of both spins, and are converged to about 5%, except beside narrow peaks and in dips. Those at the Fermi level are averaged over about 0.1 eV, so beside a steep edge they take in its tail.", "The rest of the states lies in shells that aren't named, such as most elements' outer s, or in no orbital, as between the atoms. Most metals' empty p shells aren't projected on, so their neighbours' counts and shares take in part of that weight.", "The d shell of Y is wide enough to take in part of the neighbours' states, so its weight in the filled states and at the Fermi level can be too high.", "The remaining notes are on the crystal's structure and ground state.", "r²SCAN can give a metal moments that are too large, or that the real one lacks, and can choose the wrong order."], "structure": {"cell": {"a": 8.41, "b": 4.108, "c": 10.843}, "sites": [["Y", "4c", 0.1898, 0.25, 0.0126], ["Mn", "4c", 0.1177, 0.25, 0.365], ["Al", "4c", 0.058, 0.25, 0.5926], ["Al", "4c", 0.353, 0.25, 0.7227], ["Al", "4c", 0.3932, 0.25, 0.2823]], "relaxed_in": "r²SCAN", "starting_structure": "a calculated one from the Alexandria database"}, "values": {"filled_shells": {"Y 4d": {"electrons_per_atom": 2.2, "centre_eV": -1.98, "lower_mark_eV": -5.4, "upper_mark_eV": -0.3}, "Mn 3d": {"electrons_per_atom": 5.8, "centre_eV": -2.63, "lower_mark_eV": -4.1, "upper_mark_eV": -0.7}, "Al 3p": {"electrons_per_atom": 2.3, "centre_eV": -3.07, "lower_mark_eV": -6.9, "upper_mark_eV": -0.8}}, "states_at_the_fermi_level_per_eV_per_atom": 0.44, "mean_states_per_eV_per_atom_in_ranges_from_the_fermi_level": {"−1.5 to 0 eV": 0.58, "−0.3 to 0 eV": 0.52, "0 to 0.3 eV": 0.39, "0 to 1.5 eV": 0.57}, "shares_at_the_fermi_level_percent": {"Mn 3d": 34, "Al 3p": 29, "Y 4d": 27, "the rest": 10}, "states_at_the_fermi_level_per_eV_per_atom_of_its_element": {"Y 4d": 0.59, "Mn 3d": 0.76, "Al 3p": 0.21}}, "ground_state": {"method": "r²SCAN", "program": "our DFT code", "energy_above_hull_meV_per_atom": 114, "magnetic_order": "ferromagnetic"}, "notes_on_the_results": {"notes": ["Within 1.5 eV of the Fermi level the density of states, per eV and atom and averaged over about 0.1 eV, is highest (0.83) at +1.45 eV. Within 1.5 eV of the Fermi level it is lowest (0.38) at +0.15 eV."]}, "run_times": {"this_property": ["Our DFT code, r²SCAN single point with density of states (20 atoms, 180 k-points, 768-point k-mesh for the density of states, spin-polarised): 61 s on 16 vCPUs (AMD EPYC)."]}}